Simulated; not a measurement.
{"formula": "TaWGe", "space_group": "P-62m", "property": "plasma frequency and Fermi velocity", "method": {"name": "r²SCAN", "program": "The DFT code and BoltzTraP2 26.3.1", "known_error": "In our tests on 28 metals, its plasma frequencies missed the measured ones by 13% in the median and were mostly too high, most of all in the magnets Fe and FeSn, at 1.7 and 2.6 times the measured."}, "notes": ["BoltzTraP2 interpolated the bands from 1960 irreducible k-points. The sums over the Fermi surface are at 300 K, without spin–orbit coupling. The plasma frequency is Drude's, unscreened. All electrons are taken to have one mean free path λ, which isn't calculated. Correlations that make electrons heavier are left out."], "structure": {"cell": {"a": 7.053, "c": 3.327}, "sites": [["Ta", "3f", 0.3985, 0, 0], ["W", "3g", 0.7372, 0, 0.5], ["Ge", "1a", 0, 0, 0], ["Ge", "2d", "1/3", "2/3", 0.5]], "relaxed_in": "r²SCAN", "starting_structure": "a calculated one from the Open Quantum Materials Database"}, "values": {"plasma_frequency_eV": 2.56, "rms_fermi_velocity_1e5_m_per_s": 3.71, "resistivity_times_mean_free_path_1e-16_ohm_m2": 29.0, "lowest_plasma_frequency_eV": 2.08, "highest_plasma_frequency_eV": 3.33, "resistivity_times_mean_free_path_along_best_axis_1e-16_ohm_m2": 17.0, "resistivity_times_mean_free_path_along_worst_axis_1e-16_ohm_m2": 44.6}, "ground_state": {"method": "r²SCAN", "program": "dft", "energy_above_hull_meV_per_atom": 66, "magnetic_order": "none"}, "notes_on_the_results": {"notes": ["The plasma frequency is 2.08 eV in the ab plane and 3.33 along c, with a root mean square of 2.56. On their own k-mesh, these sums have 0.29 states per eV and atom at the Fermi level.", "The resistivity times λ is 44.6 × 10⁻¹⁶ Ω m² in the ab plane and 17.0 along c, with a harmonic mean of 29.0."]}, "run_times": {"this_property": ["r²SCAN single point with band energies (9 atoms, 432 k-points, bands at 64 k-points): 29 s on 4 vCPUs (Intel Xeon).", "r²SCAN single point with band energies, 8 runs (9 atoms, 432 k-points): from 13 s (bands at 154 k-points) to 93 s (bands at 1,960 k-points) on 16 vCPUs (Intel Xeon), summing to 4.7 min.", "BoltzTraP2, band interpolation and Boltzmann transport, 5 runs (9 atoms, 5 bands): from 3 s (64 irreducible k-points) to 34 s (1,960 irreducible k-points) on 4 vCPUs (Intel Xeon), summing to 52 s.", "Together these used 80 vCPU-minutes."]}}